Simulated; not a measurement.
{"formula": "C3H6N8O3", "space_group": "P2_1/c", "property": "spin–orbit splittings at the band edges", "method": {"name": "r²SCAN with spin–orbit coupling", "program": "dft", "known_error": "In our tests on 11 semiconductors with no atom heavier than tellurium, r²SCAN's split-off energies were typically 5% under the measured ones (in Carrier and Wei, arXiv:cond-mat/0403409), while its gaps are usually too narrow, and its spin splittings have had only one test against measurement (Sakano et al., arXiv:1205.3005)."}, "notes": ["The bands, and so the gap, were made self-consistent with spin–orbit coupling, with no atom moved.", "The crystal has an inversion, which with time reversal keeps every level twofold, so no band's spins are split.", "The remaining notes are on the crystal's structure and ground state.", "In a crystal of molecules, the gap in r²SCAN+rVV10 was typically 35 to 45% narrower than by G₀W₀ in our tests."], "values": {"r²SCAN_gap_without_the_coupling_eV": 2.81, "r²SCAN_gap_with_the_coupling_eV": 2.81, "valence_top_at": "Γ", "conduction_bottom_at": "Γ", "valence_spin_splitting_meV": 0, "valence_spin_splitting_coefficient_α_eV_Å": 0, "conduction_spin_splitting_meV": 0, "conduction_spin_splitting_coefficient_α_eV_Å": 0}, "structure": {"cell": {"a": 6.716, "b": 17.262, "c": 6.507, "beta": 110.39}, "sites": [["C", "4e", 0.0667, 0.1757, 0.3264], ["C", "4e", 0.0673, 0.0938, 0.294], ["C", "4e", 0.2438, 0.0486, 0.2834], ["H", "4e", 0.2988, 0.1239, 0.8324], ["H", "4e", 0.3199, 0.6117, 0.7296], ["H", "4e", 0.3823, 0.6711, 0.5504], ["H", "4e", 0.4676, 0.1301, 0.298], ["H", "4e", 0.4593, 0.5366, 0.229], ["H", "4e", 0.4937, 0.6864, 0.8272], ["O", "4e", 0.0304, 0.0239, 0.7634], ["O", "4e", 0.3055, 0.7032, 0.2869], ["O", "4e", 0.3986, 0.092, 0.785], ["N", "4e", 0.0408, 0.7046, 0.6836], ["N", "4e", 0.0963, 0.5483, 0.2359], ["N", "4e", 0.107, 0.7217, 0.2182], ["N", "4e", 0.1668, 0.2066, 0.8813], ["N", "4e", 0.1796, 0.5237, 0.748], ["N", "4e", 0.2386, 0.221, 0.3889], ["N", "4e", 0.4408, 0.0729, 0.3096], ["N", "4e", 0.4395, 0.6451, 0.706]], "relaxed_in": "r²SCAN+rVV10", "starting_structure": "a measured one from the Crystallography Open Database"}, "ground_state": {"method": "r²SCAN+rVV10", "program": "dft", "energy_above_hull_meV_per_atom": 489, "magnetic_order": "none"}, "notes_on_the_results": {"notes": ["Without the coupling, neither edge is a threefold level that lies clear of the other bands, so no split-off energy is given."]}, "run_times": {"this_property": ["r²SCAN single point, 2 runs (80 atoms): 9 s (16 k-points) and 26 s (60 k-points) on 16 vCPUs (Intel Xeon).", "r²SCAN single point with band energies, 2 runs (80 atoms, 16 k-points): 16 s (bands at 5 k-points) and 24 s (bands at 51 k-points) on 16 vCPUs (Intel Xeon).", "r²SCAN+SOC single point with band energies (80 atoms, 16 k-points, with a search for the band edges over many further k-points): 62 s on 16 vCPUs (Intel Xeon).", "Together these used 37 vCPU-minutes."]}}